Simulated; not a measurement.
{"title": "On chlorinated monoclinic HfO₂(-111), with 9.2 Cl per nm², one Hf atom takes 2 CO", "sort": "ligand addition", "process": "A model of a step in thermal atomic layer etching. Materials and reagents are varied systematically, so this pair needn't be a known or workable etch.", "surface": "chlorinated monoclinic HfO₂(-111), with 9.2 Cl per nm². The reacting atom is one of the top Hf atoms, chosen for its bonds to Cl. As prepared it has 4 O and 3 Cl as neighbours, of which no Cl is terminal. But the starting surface here is a rebuilt form that a search found, 0.76 eV below the prepared one in r²SCAN+rVV10, in which the Hf atom has already come out onto the surface, 3.2 Å from its site, and has 5 Cl and 1 O as neighbours. Some O and Cl have also changed sites.", "notation": "Each energy is that of its equation's right side less the left, so it's negative where energy is released. What isn't in square brackets is a gas.", "series": [{"series": "On chlorides, heavier halides and chlorinated surfaces, a metal atom takes 2 CO", "what_changes": "the surface", "here": "chlorinated monoclinic HfO₂(-111), with 9.2 Cl per nm²"}, {"series": "On surfaces of HfO₂ that end in a halide, a metal atom takes 2 CO", "what_changes": "the face or the site", "here": "chlorinated monoclinic HfO₂(-111), with 9.2 Cl per nm²"}, {"series": "On chlorinated monoclinic HfO₂(-111), with 9.2 Cl per nm², one Hf atom takes 2 of a neutral base", "what_changes": "the ligand", "here": "CO"}, {"series": "On chlorinated monoclinic HfO₂(-111), with 9.2 Cl per nm², one Hf atom takes one CO after another", "what_changes": "their number", "here": 2}], "method": {"slab": "The slab was cut from the bulk crystal, with 3 trilayers, of which the lowest is held. Some of the top layer's O were each exchanged for two Cl, at places that were sought with the learned potential PET-MAD and ranked in r²SCAN+rVV10. Its back has the same ending, which is held too. For this record DFT relaxed all but the 42 held atoms of the slab's 120 (Hf₃₆O₆₀Cl₂₄), in a periodic cell of 11.87 by 12.09 Å at 114° (1.31 nm²) that is 30 Å high.", "dft": "Plane-wave PAW DFT in our DFT code, with a cutoff of 570 eV (around which the plane waves fade out), the Γ point alone, Gaussian smearing of 0.02 eV and a dipole correction. Each gas is one molecule in a box, at the same cutoff. Structures were converged on r²SCAN+rVV10's own forces, to 0.03 eV/Å unless a doubt says otherwise, by our optimiser, in which a learned potential only chooses the next point. Each energy is then a single point with a search for lower electronic states, magnetic ones included. The values in HSE06-D3(BJ), rev-vdW-DF2, RPBE and ωB97M-V are such single points on r²SCAN+rVV10's structures, and not those methods' own minima or saddles. RPBE has no dispersion term, so can put a state that dispersion binds, as it does a large adsorbed molecule, far too high.", "search": "Each changed surface was searched with the potential PET-MAD-S 1.6, learned from r²SCAN without spin, with D3(BJ) added, in 288 to 528 relaxations from random starts, short hot dynamics, ligands placed anew and hops of anions. Only forms in which every ligand is whole and bonded to the reacting atom, and no other metal atom has moved by over 1.6 Å, were counted. Those counts include a deeper search, from new starts and with more moves of anions, for the starting surface, the surface with 1 CO on its Hf atom and the surface without its Hf atom and 4 Cl. The prepared surface stays the start unless DFT puts another form over 0.1 eV lower. The vacancy was also searched without the limit on moves, which gained 0.1 eV at most. More starts were then made from these states' forms and their relatives' (with other ligands, or more or fewer, on this slab or a like one), and most were first relaxed and ranked with a second learned potential. Such a start led DFT to the given form of [the starting surface] and [the surface with 1 CO on its Hf atom]. This record's counts and times leave out that ranking, and the starts that weren't kept. Molecules' shapes and spins were searched with the learned potential OrbMol-v2. DFT relaxed the lowest one or few of each, and its own lowest is given. A lower form may exist."}, "known_errors": ["This sort of step hasn't been checked against measurements on surfaces.", "A search with twice the effort and another seed led DFT to a form of one of the changed surfaces over 0.1 eV lower in 11 of 46 repeated cases (by up to 1.33 eV). Those repeats were made without any deeper search. On halides, slabs with 1.5 to 2.1 times the atoms changed 12 cases' energies by 0.076 eV on average (2.1% of their mean size), and by at most 0.22. VASP, on the same structures and where it found the same total moments, changed 26 cases' energies by 0.035 eV on average (1.3% of their mean size), and by at most 0.18. A finer k-mesh changed 24 cases' energies by 0.007 eV on average (0.2% of their mean size), and by at most 0.08.", "With two or more ligands on the atom, one search alone can miss a far lower form. ", "Molecules and crystals passed our check of the changes between like cases, against measured or tabulated enthalpies, which include the vibrations that these energies lack. r²SCAN+rVV10's mean errors, with their shares of the enthalpies' mean size, were 0.17 eV (5%) for 19 sublimations of halides, 0.10 eV (9%) for 13 gaseous dimers and adducts, 0.31 eV (33%) for 9 gas reactions that each exchange two to four F for Cl (half of it from InF₃ alone) and 0.33 eV (35%) for 4 reactions that form gaseous acetylacetonates. In the first two groups its values mostly lie above the enthalpies. On r²SCAN+rVV10's structures the four shares were 4, 8, 50 and 52% in HSE06-D3(BJ); 11, 10, 39 and 46% in rev-vdW-DF2; 43, 42, 41 and 53% in RPBE; 4, 5, 35 and 24% in ωB97M-V.", "Energies are electronic ones, extrapolated to no smearing, with no zero-point, thermal or entropy terms and no spin–orbit coupling. They hold for this slab and coverage, and the slab's size wasn't varied for this case.", "These are differences between minima. No barrier was calculated, nor any decomposition of the ligands, and each gas is the one written molecule, though some would condense or form larger ones."], "doubts": ["Its Cl are crowded, as close as about 3 Å, so taking one off also releases strain."], "values": [{"quantity": "energy for the atom to leave as its plain halide", "definition": "[the starting surface] → [the surface without its Hf atom and 4 Cl] + HfCl₄", "eV": {"r²SCAN+rVV10": 2.27, "HSE06-D3(BJ)": 2.53, "rev-vdW-DF2": 1.85, "RPBE": 0.02, "ωB97M-V": 2.51}, "agreement": "The 4 methods with dispersion agree on the sign, and span 0.68 eV, or 30% of r²SCAN+rVV10's value."}, {"quantity": "energy of the whole removal from this site", "definition": "[the starting surface] + 2 CO → [the surface without its Hf atom and 4 Cl] + HfCl₄(CO)₂", "eV": {"r²SCAN+rVV10": 1.63, "HSE06-D3(BJ)": 1.99, "rev-vdW-DF2": 1.32, "RPBE": -0.02, "ωB97M-V": 2.09}, "agreement": "The 4 methods with dispersion agree on the sign, and span 0.77 eV, or 47% of r²SCAN+rVV10's value."}], "notes": ["In 144 relaxations, from the site as it was prepared, the potential found no minimum for the Hf atom with 2 CO on it, or for a state on the way to it. Most often a ligand was no longer bonded to the reacting atom. So the values that need it aren't given.", "Around the vacancy, 1 of the surface's own O has changed site. That state's energy includes this, on which the methods can differ much."], "states": {"about": "All of these are r²SCAN+rVV10's, unless a key names another method. An atom's number is its place in the cell, and a bonded neighbour is any atom within about 1.3 times the sum of the covalent radii. A slab's gap and edges are those of the whole thin slab at its k-points, surface states and underside included, so they aren't the material's own. Where a molecule has no bound empty level, its LUMO is a state of its box. The dipole is the whole cell's, and is positive where its positive end is on top. Numbers differ from state to state. Positions are those of the reacting atom, its ligands and their bonded neighbours, or of the atoms around a vacancy, with the vacuum along +z.", "each": [{"state": "the starting surface", "formula": "Hf₃₆O₆₀Cl₂₄", "other_starts_relaxed_by_dft_lie_higher_by_eV": [0.72, 0.72, 0.75, 0.76], "bonded_neighbours_Å": {"Hf107": "O104 2.06, Cl109 2.29, Cl110 2.34, Cl120 2.50, Cl114 2.52, Cl116 2.86"}, "bonds_that_tie_it_to_the_surface_Å": {"Hf107": [2.06, 2.5, 2.52, 2.86]}, "bader_charges_e": {"Hf107": 2.5}, "gap_eV": {"r²SCAN+rVV10": 3.55, "HSE06-D3(BJ)": 4.51}, "band_edges_from_the_vacuum_eV": {"r²SCAN+rVV10": {"highest_filled": -7.9, "lowest_empty": -4.36}, "HSE06-D3(BJ)": {"highest_filled": -8.5, "lowest_empty": -4.0}}, "dipole_e_Å": -0.1, "positions_Å": "O104 6.71 9.08 15.71; Hf107 6.29 8.54 17.65; Cl109 7.94 8.76 19.23; Cl110 4.61 7.65 19.00; Cl114 7.03 6.25 16.92; Cl116 3.93 8.69 16.04; Cl120 5.54 10.93 17.63"}, {"state": "the surface with 1 CO on its Hf atom", "formula": "Hf₃₆CO₆₁Cl₂₄", "other_starts_relaxed_by_dft_lie_higher_by_eV": [0.26, 0.44, 0.44, 0.86], "bonded_neighbours_Å": {"Hf107": "O104 2.06, Cl119 2.33, Cl116 2.38, Cl120 2.56, Cl114 2.62, Cl111 2.94, C121 2.41"}, "bonds_that_tie_it_to_the_surface_Å": {"Hf107": [2.06, 2.56, 2.62, 2.94]}, "ligands'_bonds_to_metal_atoms_Å": ["CO: C121–Hf107 2.41"], "rise_from_its_starting_place_Å": 0.11, "bader_charges_e": {"Hf107": 2.51, "C121": 1.13, "sum over the ligands": -0.02}, "gap_eV": {"r²SCAN+rVV10": 3.57, "HSE06-D3(BJ)": 4.52}, "dipole_e_Å": 0.24}, {"state": "CO", "formula": "CO", "bader_charges_e": {"C1": 1.21}}, {"state": "the surface without its Hf atom and 4 Cl", "formula": "Hf₃₅O₆₀Cl₂₀", "other_starts_relaxed_by_dft_lie_higher_by_eV": [0.0, 0.34, 0.34, 0.5], "bonded_neighbours_Å": {"Cl115": "Hf94 2.48, Hf101 2.60", "O104": "Hf88 1.93, Hf101 1.98", "Hf101": "O104 1.98, O98 1.98, O77 2.00, O93 2.15, O87 2.29, Cl115 2.60", "Hf94": "O99 2.06, O85 2.11, O82 2.12, O93 2.16, O73 2.22, Cl115 2.48, Cl111 2.68", "Cl108": "Hf59 2.53, Hf89 2.55", "Cl109": "Hf95 2.54, Hf100 2.62", "Hf89": "O105 2.04, O80 2.05, O85 2.20, O83 2.25, O71 2.34, Cl114 2.38, Cl108 2.55", "Hf88": "O104 1.93, O84 2.08, O92 2.14, O79 2.20, O72 2.24, O87 2.26, Cl113 2.69"}, "gap_eV": {"r²SCAN+rVV10": 3.48, "HSE06-D3(BJ)": 4.45}, "dipole_e_Å": 0.34, "positions_Å": "Hf88 2.24 9.04 14.48; Hf89 7.80 5.41 14.71; Hf94 8.46 9.37 14.71; Hf101 5.12 10.62 14.81; O104 3.85 9.27 15.52; Cl108 5.81 6.82 13.96; Cl109 3.71 5.14 16.27; Cl115 6.57 9.03 16.29"}, {"state": "HfCl₄(CO)₂", "formula": "HfC₂O₂Cl₄", "bonded_neighbours_Å": {"Hf1": "Cl2 2.33, Cl4 2.33, Cl5 2.38, Cl3 2.38, C6 2.47, C8 2.47"}, "bader_charges_e": {"Hf1": 2.44, "Cl2": -0.6, "Cl3": -0.62, "Cl4": -0.6, "Cl5": -0.61, "C6": 1.14, "C8": 1.14}, "homo_lumo_gap_eV": {"r²SCAN+rVV10": 4.02, "HSE06-D3(BJ)": 5.0}, "positions_Å": "Hf1 7.64 8.74 7.97; Cl2 6.96 6.75 6.96; Cl3 6.01 8.95 9.69; Cl4 6.98 10.43 6.51; Cl5 9.99 8.67 7.55; C6 8.50 10.63 9.30; O7 8.87 11.52 9.87; C8 8.48 7.21 9.72; O9 8.84 6.47 10.48"}, {"state": "HfCl₄", "formula": "HfCl₄", "bonded_neighbours_Å": {"Hf1": "Cl5 2.30, Cl4 2.30, Cl2 2.30, Cl3 2.30"}, "bader_charges_e": {"Hf1": 2.39, "Cl5": -0.6}}]}, "run_times": ["r²SCAN+rVV10 relaxation in our DFT code, with the learned potential PET-MAD choosing the steps, 22 runs (115 to 122 atoms): 49 to 209 s each on 16 vCPUs (AMD EPYC, AMD EPYC 9755).", "r²SCAN+rVV10 single point in our DFT code, with a search for lower electronic states, 22 runs (115 to 122 atoms): 109 to 306 s each on 16 vCPUs (AMD EPYC, AMD EPYC 9755).", "search for low forms with the learned potential PET-MAD and D3(BJ), 4 runs (115 to 122 atoms): 849 to 2,936 s each on 16 vCPUs (AMD EPYC, Intel Xeon).", "search for low forms with the learned potential PET-MAD and D3(BJ), 4 runs (115 to 122 atoms): 1,505 to 2,134 s each on 32 vCPUs (AMD EPYC, Intel Xeon).", "rev-vdW-DF2 single point in our DFT code, with a search for lower electronic states, 4 runs (115 to 122 atoms): 59 to 175 s each on 16 vCPUs (AMD EPYC, AMD EPYC 9755).", "RPBE single point in our DFT code, with a search for lower electronic states, 4 runs (115 to 122 atoms): 42 to 152 s each on 16 vCPUs (AMD EPYC, AMD EPYC 9755).", "HSE06-D3(BJ) single point in our DFT code, with a search for lower electronic states, 2 runs (120 to 122 atoms): 22 to 24 s each on one H100.", "ωB97M-V single point in our DFT code, with a search for lower electronic states, 2 runs (120 to 122 atoms): 77 to 82 s each on one H100.", "search for a molecule's low forms with the learned potential OrbMol-v2, 3 runs (3 to 9 atoms): 7 to 23 s each on 8 vCPUs (AMD EPYC, Intel Xeon).", "r²SCAN+rVV10 relaxation of a molecule in our DFT code, with the learned potential OrbMol-v2 choosing the steps, 3 runs (2 to 9 atoms): 11 to 50 s each on 16 vCPUs (AMD EPYC).", "r²SCAN+rVV10 single point of a molecule in our DFT code, with a search for lower electronic states, 3 runs (2 to 9 atoms): 36 to 109 s each on 8 vCPUs (AMD EPYC).", "rev-vdW-DF2 single point of a molecule in our DFT code, with a search for lower electronic states, 3 runs (2 to 9 atoms): 18 to 60 s each on 8 vCPUs (AMD EPYC).", "RPBE single point of a molecule in our DFT code, with a search for lower electronic states, 3 runs (2 to 9 atoms): 11 to 39 s each on 8 vCPUs (AMD EPYC).", "HSE06-D3(BJ) single point of a molecule in our DFT code, with a search for lower electronic states (2 atoms): 18 s on 8 vCPUs (AMD EPYC).", "ωB97M-V single point of a molecule in our DFT code, with a search for lower electronic states (2 atoms): 92 s on 8 vCPUs (AMD EPYC).", "HSE06-D3(BJ) single point in our DFT code, with a search for lower electronic states (115 atoms): 23 s on one H200.", "ωB97M-V single point in our DFT code, with a search for lower electronic states (115 atoms): 60 s on one H200.", "HSE06-D3(BJ) single point of a molecule in our DFT code, with a search for lower electronic states, 2 runs (5 to 9 atoms): 10 to 12 s each on one H100.", "ωB97M-V single point of a molecule in our DFT code, with a search for lower electronic states, 2 runs (5 to 9 atoms): 16 to 20 s each on one H200.", "HSE06-D3(BJ) single point in our DFT code, with a search for lower electronic states (115 atoms): 547 s on 16 vCPUs (AMD EPYC).", "ωB97M-V single point in our DFT code, with a search for lower electronic states (115 atoms): 2,744 s on 16 vCPUs (AMD EPYC)."]}